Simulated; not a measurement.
{"formula": "Mg2HgZn2Se5", "space_group": "I-4m2", "property": "lattice thermal conductivity", "of": {"temperature_K": 300}, "method": {"name": "the phonons' Boltzmann equation with three-phonon, four-phonon and isotope scattering, and wave-like tunnelling between branches, on forces from r²SCAN+rVV10", "program": "The DFT code, phono3py 4.13 and FourPhonon 1.3, with our own scripts for the force constants", "known_error": "In our test of r²SCAN near 300 K on 44 crystals that are bonded in three dimensions, it lay typically 13% above single crystals' measured values and 50% above polycrystals', and one in ten was off by a factor of 2."}, "notes": ["Mg and Hg are ordered here on sites with like surroundings, over which a real sample may mix them at random. The conductivity is the ordered model's. Scattering by disorder is left out, so the disordered alloy's may be several times lower, above all where it mixes unlike masses.", "The conductivity is a mean over directions, for the perfect lattice as it is at 0 K, whether or not that survives to this temperature.", "The force constants were fitted to the forces in 128 randomly displaced supercells, with Born charges found by perturbation theory with r²SCAN.", "The strongest bonds set the cubic forces' share, which says little of a loosely held atom.", "The carriers' medians are weighted by the heat that each mode carries, and that of the free path needn't be the product of the other two. These medians follow whichever modes still carry the heat, so more scattering can raise them.", "The carriers' speed along a direction is only its part that way, and the figures that name no direction are of the mean.", "Branches are counted from the lowest at each wavevector.", "The phonons' mesh has 1,014 wavevectors, and a listed mode's share of the heat is that of all its equivalent wavevectors together. The modes nearest Γ also stand for the longer waves that the mesh misses, so their shares, and those of the lowest frequencies, depend on the mesh. The four-phonon rates are sampled at random, so the lifetime and share of a mode that is scattered mostly that way can be far off.", "Tunnelling between branches is in the conductivity, and is left out of the shares of the heat and of the medians.", "The grains' walls are taken to scatter every phonon. The values by axis within one grain have the bulk crystal's tunnelling.", "An element's sites are numbered in the order in which the structure lists them.", "Wavevectors q are in the reciprocal axes of the conventional cell.", "The values leave out spin–orbit coupling.", "The remaining notes are on the crystal's structure and ground state.", "The gap in r²SCAN+rVV10 is typically 20 to 30% too narrow, by our tests."], "caution": "Some of these results are doubtful; see the notes after them.", "structure": {"cell": {"a": 4.123, "c": 29.506}, "sites": [["Mg", "4e", 0, 0, 0.1987], ["Hg", "2a", 0, 0, 0], ["Zn", "4e", 0, 0, 0.3985], ["Se", "2c", 0, 0.5, 0.25], ["Se", "4f", 0, 0.5, 0.0562], ["Se", "4f", 0, 0.5, 0.6475]], "relaxed_in": "r²SCAN+rVV10", "starting_structure": "a calculated one, made by putting other elements into a structure from the Materials Project or the Crystallography Open Database and relaxing it with the learned potential PET-OMat"}, "values": {"conductivity_W_per_m_K": 2.4, "conductivity_by_axis_W_per_m_K": {"a": 3.0, "b": 3.0, "c": 1.0}, "isotopically_pure_conductivity_W_per_m_K": 2.5, "conductivity_in_100_nm_grains_W_per_m_K": 1.9, "conductivity_by_axis_within_one_100_nm_grain_W_per_m_K": {"a": 2.6, "b": 2.6, "c": 0.54}, "frequency_below_which_heat_is_carried_in_100_nm_grains_cm-1": {"50%": 69, "90%": 116}, "percent_of_heat_by_the_lowest_three_branches_in_100_nm_grains": 13, "lattice_thermal_diffusivity_mm2_per_s": 1.5, "isochoric_heat_capacity_MJ_per_m3_K": 1.55, "heat_carriers": {"median_free_path_nm": 13, "median_speed_km_per_s": 1.7, "median_lifetime_ps": 7.9, "percent_of_heat_capacity_that_carries_half_the_heat": 3.8}, "heat_carriers_along_the_best_direction": {"median_speed_km_per_s": 1.5, "median_lifetime_ps": 7.6, "percent_of_heat_capacity_that_carries_half_the_heat": 2.7}, "heat_carriers_along_the_worst_direction": {"median_speed_km_per_s": 2.0, "median_lifetime_ps": 150, "percent_of_heat_capacity_that_carries_half_the_heat": 0.02}, "frequency_below_which_heat_is_carried_cm-1": {"50%": 62, "90%": 109}, "percent_of_heat_by_frequency_cm-1": {"0 to 20": 16, "20 to 40": 10, "40 to 60": 18, "60 to 80": 26, "80 to 100": 18, "100 to 120": 5, "120 to 140": 2, "140 to 160": 1, "over 160": 4}, "percent_of_heat_by_branch": {"1": 6, "2": 9, "3": 7, "4": 10, "5": 10, "6": 8, "7 to 30": 50}, "modes_that_carry_the_most_heat": [{"branch": 3, "at": "q = (0, 0, 1/3)", "equivalent_wavevectors": 2, "frequency_cm-1": 14, "speed_km_per_s": 3.8, "lifetime_ps": 210, "percent_of_heat": 4.5}, {"branch": 2, "at": "q = (1/13, 0, 0)", "equivalent_wavevectors": 4, "frequency_cm-1": 15, "speed_km_per_s": 2.4, "lifetime_ps": 64, "percent_of_heat": 2.3}, {"branch": 8, "at": "q = (2/13, 1/13, 1/3)", "equivalent_wavevectors": 16, "frequency_cm-1": 62, "speed_km_per_s": 3.6, "lifetime_ps": 9.3, "percent_of_heat": 1.6}, {"branch": 1, "at": "q = (1/13, 0, 0)", "equivalent_wavevectors": 4, "frequency_cm-1": 9, "speed_km_per_s": 1.3, "lifetime_ps": 140, "percent_of_heat": 1.6}, {"branch": 2, "at": "q = (1/13, 0, 1/3)", "equivalent_wavevectors": 8, "frequency_cm-1": 13, "speed_km_per_s": 1.9, "lifetime_ps": 44, "percent_of_heat": 1.5}, {"branch": 2, "at": "q = (0, 0, 1/3)", "equivalent_wavevectors": 2, "frequency_cm-1": 8, "speed_km_per_s": 2.0, "lifetime_ps": 230, "percent_of_heat": 1.4}, {"branch": 1, "at": "q = (0, 0, 1/3)", "equivalent_wavevectors": 2, "frequency_cm-1": 8, "speed_km_per_s": 2.0, "lifetime_ps": 230, "percent_of_heat": 1.4}, {"branch": 8, "at": "q = (2/13, 1/13, 2/3)", "equivalent_wavevectors": 16, "frequency_cm-1": 67, "speed_km_per_s": 3.3, "lifetime_ps": 6.8, "percent_of_heat": 1.0}], "heat_capacity_weighted_anharmonic_linewidth_percent_of_frequency": 2.9, "that_linewidth_without_four_phonon_scattering_percent": 1.7, "cubic_forces_at_classical_thermal_displacements_percent_of_harmonic": 23, "four_phonon_percent_of_heat_carrying_phonons_scattering": 25, "tunnelling_percent_of_conductivity": 5}, "ground_state": {"method": "r²SCAN+rVV10", "program": "dft", "energy_above_hull_meV_per_atom": 29, "magnetic_order": "none"}, "notes_on_the_results": {"notes": ["The conductivity would be 46% higher without four-phonon scattering, and 2% lower in the relaxation-time approximation.", "Our own correction for the longest sound waves, which phono3py's mesh samples poorly, gives 4% of the conductivity.", "Tunnelling isn't calculated again for the mean values without four-phonon scattering, with one isotope of each element and in grains, but is held at 0.11 W/(m K).", "By the fitted force constants, the lowest optical mode at Γ is 24 cm⁻¹, moving the atoms mostly perpendicular to c, with 55% of its kinetic energy on Hg, 28% on Se (17% on Se2) and 13% on Zn; and the lowest mode of the waves that double the cell, at the zone-boundary point q = (0, 0, 1), is 17 cm⁻¹, moving the atoms mostly perpendicular to c, with 72% of its kinetic energy on Hg and 23% on Se (16% on Se2). Under 40 cm⁻¹ the fit can be off by tens of cm⁻¹, and can hide a weak instability.", "The fitted force constants give no imaginary phonon.", "Its harmonic spectrum, by frozen waves, leaves it unsettled whether any mode is imaginary."]}, "run_times": {"this_property": ["Drawing of randomly displaced supercells: 1 s on 4 vCPUs (Intel Xeon).", "r²SCAN+rVV10 single point, 130 runs: from 10 s (40 atoms, 6 k-points) to 39 s (50 atoms, 18 k-points) on 16 vCPUs (AMD EPYC), summing to 39 min.", "r²SCAN+rVV10 single point, 2 runs (30 atoms, 8 k-points): 27 to 29 s each on 4 vCPUs (AMD EPYC).", "r²SCAN DFPT permittivity and Born charges with their ground state (10 atoms, 128 k-points, further k-points of its own for the field's response): 5 s on one H100 GPU.", "phono3py and FourPhonon, phonon Boltzmann transport with three-phonon scattering and randomly sampled four-phonon processes, after a fit of force constants to given forces (10 atoms, 1,014 three-phonon q-points): 5.1 min on 16 vCPUs (AMD EPYC).", "Together these used 12 vCPU-hours and 5 s of an H100."]}}